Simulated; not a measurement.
{"reaction": "Ti(nPr)4 → TiH(nPr)3 + propene", "what": "β-Hydride elimination from nPr in tetrapropyltitanium, in the gas", "ligands": {"nPr": "propyl"}, "about": "Each species is calculated as one uncharged molecule in vacuum, in its lowest form found, whatever its form in a real solid, liquid or vapour. Molecules are chosen to fill series, and some have never been made.", "series": ["β-Hydride elimination from nPr in M(nPr)4, in the gas", "β-Hydride elimination from X in TiX4, in the gas", "β-Hydride elimination from nPr in Ti(nPr)Z3, in the gas"], "method": {"program": "The DFT code, in Gaussian basis sets, with all electrons and scalar relativity (X2C).", "structures": "Shapes, conformers and spins were searched with the learned potential OrbMol-v2. The lowest few of each spin were then relaxed in PBE0-D3(BJ), which also gave the harmonic vibrations. That used x2c-TZVPPall on C and H, and the energies' basis on other atoms.", "energies": "Single points on those structures, each with a search for lower electronic states, in x2c-TZVPPall (quadruple zeta from K on) with added diffuse functions, and with no counterpoise correction. Open shells are unrestricted, and so is a singlet where that lowers it. Each species has the spin that is lowest in ωB97M-V, which is the main method. ωB97M(2) is a double hybrid.", "CCSD(T)": "On restricted Hartree–Fock orbitals, in x2c-TZVPPall, plus MP2's change on going to x2c-QZVPPall with added diffuse functions. Hf to Hg instead have cc-pwCVTZ-PP and cc-pwCVQZ-PP, with core potentials. The valence is correlated, with any shells just under it, and the rest is frozen. It isn't extrapolated to a complete basis.", "thermal_terms": "An ideal gas at 1 bar, of rigid rotors with PBE0-D3(BJ)'s unscaled harmonic vibrations. The entropy of modes under about 100 cm⁻¹ is damped by Grimme's formula. Only one conformer counts, so entropies and free energies of floppy molecules are rough. All the methods share these terms, and the spin–orbit shift.", "charges_and_bond_orders": "Intrinsic charges and spin populations come from the DFT code's own form of intrinsic atomic orbitals, and bond orders are Wiberg–Mayer indices in similar orbitals.", "spin_orbit_coupling": "Only degenerate radicals' first-order lowering is counted, from their PBE0 orbitals, or for a free atom from the DFT code's built-in PBE atom."}, "check_against_measurements": "This kind of step is unchecked, as the check had no such case. On 16 measured enthalpies of reductive elimination (of H2, CH4, SiH4 or a halogen, mostly from groups 13 and 14), ωB97M-V is off by a mean of 11 kJ/mol (3.7%), and passes the marks that were set beforehand.", "check_of_the_search": "Of 139 random reactions that were searched again, with 2.5 times the effort and other random starts, 0 of 263 species and 2 of 32 saddles came out over 4 kJ/mol lower. The largest fall in a barrier was 41 kJ/mol (13%). The reaction enthalpies moved by a mean of 0.1 kJ/mol (0.04%). That leaves out 1 whose repeat hadn't ended.", "products_less_reactants": {"enthalpy_at_298_K_kJ_per_mol": {"ωB97M-V": 118.4, "PBE0-D3(BJ)": 132.9, "r²SCAN-D4": 125.7, "ωB97M(2)": 123.4, "CCSD(T)": 122.2}, "agreement": "The 5 values agree on its sign. They span 15 kJ/mol, or 12% of ωB97M-V's.", "its_parts_kJ_per_mol": {"ωB97M-V electronic energy": 134.9, "spin–orbit shift": 0.0, "PBE0-D3(BJ) zero-point energy": -17.4, "heating to 298 K": 0.8}, "PBE0-D3(BJ)_entropy_at_298_K_J_per_mol_K": 168, "ωB97M-V_Gibbs_energy_at_1_bar_kJ_per_mol": {"298 K": 68, "500 K": 32, "700 K": -4}, "D3(BJ)_dispersion's_part_of_PBE0's_value_kJ_per_mol": 19.9}, "barrier": {"path": "One step, in the reactant's spin, in which a hydrogen moves from the ligand's β carbon to the centre, through a four-membered ring. No other mechanism was searched, and one may be faster.", "search": "It's the lowest found in 48 tries with the learned potential OrbMol-v2, refined in ωB97M-V. It was followed downhill to both sides in ωB97M-V too.", "check_against_measurements": "This reaction counts as unchecked, as the check had too few cases like it. A check on 9 measured activation energies (of β-hydride elimination from alkyls of B, Al and Ga, and of the decay of SiH4, Si2H6 and GeH4) missed its marks, as only 5 gave a saddle in PBE0. With ωB97M-V added for such saddles, 9 of the same cases give one, and ωB97M-V is off by a mean of 10 kJ/mol (6.3%), and most on Si2H6, whose saddle lies under its products. Its changes between like molecules are 83% off, and too few are clear for a verdict.", "notes": ["PBE0-D3(BJ) gave no saddle here that could be followed down to both sides, so for this barrier the structures and vibrations of the saddle and the reactants are ωB97M-V's.", "In enthalpy the saddle lies below the separate products, so parting those takes more than this barrier."], "from_the_separate_reactants_to_the_saddle_without_tunnelling": {"enthalpy_at_298_K_kJ_per_mol": {"ωB97M-V": 109.7, "PBE0-D3(BJ)": 116.0, "r²SCAN-D4": 112.3, "ωB97M(2)": 109.1, "CCSD(T)": 106.9}, "agreement": "The 5 values agree on its sign. They span 9 kJ/mol, or 8% of ωB97M-V's.", "its_parts_kJ_per_mol": {"ωB97M-V electronic energy": 120.4, "spin–orbit shift": 0.0, "ωB97M-V zero-point energy": -7.2, "heating to 298 K": -3.5}, "ωB97M-V_entropy_at_298_K_J_per_mol_K": -30, "ωB97M-V_Gibbs_energy_at_1_bar_kJ_per_mol": {"298 K": 119, "500 K": 122, "700 K": 125}, "D3(BJ)_dispersion's_part_of_PBE0's_value_kJ_per_mol": -4.8}, "saddle_in_ωB97M-V_with_PBE0's_charges_and_orders": {"imaginary_wavenumber_cm⁻¹": 109, "breaking": [{"bond": "C–H", "length_Å": 2.032, "order": 0.14}, {"bond": "Ti–C", "length_Å": 2.422, "order": 0.28}], "forming": [{"bond": "Ti–H", "length_Å": 1.715, "order": 0.65}], "moving_hydrogen's_intrinsic_charge_e": -0.24, "centre's_intrinsic_charge_e": 1.3, "atoms_Å": "Ti 0.000 0.000 0.000; C -1.199 0.110 3.434; C -0.504 1.317 2.812; C -0.780 1.434 1.312; H -2.279 0.165 3.281; H -1.014 0.047 4.506; H -0.855 -0.824 2.982; H -0.836 2.219 3.336; H 0.572 1.247 2.992; H -0.337 2.360 0.906; H -1.863 1.521 1.144; C 0.047 -0.307 -3.368; C -0.272 0.849 -2.465; C -1.411 0.927 -1.737; H 1.114 -0.510 -3.397; H -0.477 -1.210 -3.055; H -0.282 -0.063 -4.380; H 1.209 0.404 -1.148; H 0.335 1.736 -2.588; H -2.132 0.119 -1.748; H -1.710 1.855 -1.268; C -3.274 -1.571 0.506; C -2.271 -2.262 -0.411; C -0.824 -1.922 -0.060; H -3.090 -1.839 1.547; H -3.193 -0.483 0.435; H -4.301 -1.847 0.264; H -2.437 -3.343 -0.361; H -2.480 -1.988 -1.450; H -0.584 -2.319 0.938; H -0.125 -2.432 -0.743; C 3.836 0.365 2.264; C 2.815 0.698 1.178; C 1.793 -0.410 0.951; H 3.341 0.203 3.223; H 4.379 -0.549 2.016; H 4.565 1.167 2.394; H 3.329 0.898 0.236; H 2.309 1.631 1.443; H 1.355 -0.725 1.919; H 2.266 -1.300 0.525"}}, "rates": {"method": "Transition-state theory for this one path, with no tunnelling or recrossing. It's capped where the step or its reverse would outrun the collisions of hard spheres 5 Å across. It's the forward rate alone, in the high-pressure limit, so a small molecule at a reactor's pressure can be far slower, and a surface far faster. The rates aren't checked against measurements, and an error of 10 kJ/mol changes one 8-fold at 300 °C. The methods share their entropies, whose error can be tenfold too, and isn't in the spread.", "200 °C": {"log10_of_the_rate_per_s": {"ωB97M-V": -0.5, "PBE0-D3(BJ)": -1.1, "r²SCAN-D4": -0.7, "ωB97M(2)": -0.4, "CCSD(T)": -0.1}, "spread_across_methods_in_powers_of_ten": 1.0, "in_ωB97M-V": {"set_by": "the saddle", "ΔH_kJ_per_mol": 109, "log10_of_the_prefactor_of_exp(−ΔH/RT)_per_s": 11.6}}, "300 °C": {"log10_of_the_rate_per_s": {"ωB97M-V": 1.8, "PBE0-D3(BJ)": 1.3, "r²SCAN-D4": 1.6, "ωB97M(2)": 1.9, "CCSD(T)": 2.1}, "spread_across_methods_in_powers_of_ten": 0.8, "in_ωB97M-V": {"set_by": "the saddle", "ΔH_kJ_per_mol": 108, "log10_of_the_prefactor_of_exp(−ΔH/RT)_per_s": 11.7}}, "400 °C": {"log10_of_the_rate_per_s": {"ωB97M-V": 3.4, "PBE0-D3(BJ)": 3.0, "r²SCAN-D4": 3.2, "ωB97M(2)": 3.5, "CCSD(T)": 3.7}, "spread_across_methods_in_powers_of_ten": 0.7, "in_ωB97M-V": {"set_by": "the saddle", "ΔH_kJ_per_mol": 108, "log10_of_the_prefactor_of_exp(−ΔH/RT)_per_s": 11.8}}}, "species": [{"species": "Ti(nPr)4", "name": "tetrapropyltitanium", "formula": "C12H28Ti", "spin": "singlet", "starts_relaxed": {"by the learned potential": 48, "by DFT, until clearly higher": 2}, "in_PBE0-D3(BJ)": {"bonds_to_the_centre": [{"ligand": "nPr", "count": 4, "distances_Å": {"Ti–C": 2.07}, "bond_order": 0.86, "relaxed_force_constant_N_per_m": 180, "ligand's_intrinsic_charge_e": -0.34}], "angles_degrees": {"C–Ti–C": [108, 109, 110, 112]}, "centre's_charge_e": {"intrinsic": 1.39, "Bader": 1.92}, "dipole_moment_D": 0.17, "highest_filled_level_eV": -6.83, "orbital_gap_eV": 5.7, "zero_point_energy_kJ_per_mol": 964.9, "entropy_at_298_K_J_per_mol_K": 634, "strongest_harmonic_infrared_bands_[cm⁻¹,km/mol]": [[531, 86], [3013, 97], [3036, 155], [3102, 92], [3115, 216]], "atoms_Å": "Ti 0.000 0.000 0.000; C -0.821 0.024 3.471; C -0.799 1.337 2.704; C -1.176 1.169 1.239; H -1.804 -0.448 3.407; H -0.589 0.170 4.528; H -0.092 -0.687 3.070; H -1.478 2.043 3.198; H 0.197 1.785 2.782; H -1.206 2.138 0.718; H -2.185 0.738 1.145; C 0.662 0.415 -4.350; C 0.621 -0.154 -2.937; C -0.049 0.768 -1.926; H 1.147 -0.271 -5.049; H -0.348 0.612 -4.716; H 1.209 1.360 -4.370; H 0.103 -1.119 -2.959; H 1.646 -0.375 -2.618; H -1.098 0.954 -2.196; H 0.449 1.748 -1.903; C -2.676 -3.454 -0.820; C -2.126 -2.034 -0.786; C -0.790 -1.915 -0.064; H -1.979 -4.126 -1.326; H -2.824 -3.837 0.193; H -3.634 -3.505 -1.343; H -2.027 -1.668 -1.814; H -2.865 -1.380 -0.309; H -0.879 -2.253 0.979; H -0.031 -2.555 -0.537; C 2.530 2.388 0.586; C 2.910 0.992 0.119; C 1.968 -0.081 0.651; H 1.526 2.666 0.252; H 2.537 2.449 1.677; H 3.221 3.143 0.206; H 3.942 0.786 0.427; H 2.923 0.968 -0.976; H 1.935 -0.055 1.751; H 2.310 -1.089 0.373"}}, {"species": "TiH(nPr)3", "name": "hydridotripropyltitanium", "formula": "C9H22Ti", "spin": "singlet", "starts_relaxed": {"by the learned potential": 48, "by DFT, until clearly higher": 2}, "in_PBE0-D3(BJ)": {"bonds_to_the_centre": [{"ligand": "H", "count": 1, "distances_Å": {"Ti–H": 1.729}, "bond_order": 0.86, "relaxed_force_constant_N_per_m": 160, "ligand's_intrinsic_charge_e": -0.35}, {"ligand": "nPr", "count": 3, "distances_Å": {"Ti–C": 2.054}, "bond_order": 0.88, "relaxed_force_constant_N_per_m": 189, "ligand's_intrinsic_charge_e": -0.33}], "angles_degrees": {"C–Ti–C": [108, 109], "C–Ti–H": [110]}, "centre's_charge_e": {"intrinsic": 1.34, "Bader": 1.9}, "dipole_moment_D": 1.4, "highest_filled_level_eV": -7.13, "orbital_gap_eV": 5.74, "zero_point_energy_kJ_per_mol": 738.2, "entropy_at_298_K_J_per_mol_K": 538, "strongest_harmonic_infrared_bands_[cm⁻¹,km/mol]": [[598, 331], [1670, 536], [3026, 84], [3038, 128], [3115, 202]], "atoms_Å": "Ti 0.000 0.000 0.000; H 0.183 -1.683 0.352; C 0.104 3.293 3.006; C -0.282 2.519 1.752; C 0.321 1.125 1.688; H -0.222 2.763 3.904; H -0.346 4.289 3.019; H 1.188 3.411 3.069; H -1.373 2.451 1.694; H 0.027 3.095 0.873; H -0.029 0.493 2.519; H 1.419 1.166 1.766; C 2.661 2.373 -2.681; C 1.725 2.052 -1.523; C 1.349 0.581 -1.435; H 3.593 1.811 -2.594; H 2.910 3.437 -2.714; H 2.202 2.105 -3.635; H 0.818 2.659 -1.623; H 2.193 2.369 -0.585; H 2.232 -0.054 -1.263; H 0.892 0.234 -2.376; C -3.583 1.852 -1.908; C -2.123 1.628 -1.534; C -1.896 0.384 -0.690; H -4.200 1.957 -1.012; H -3.971 1.005 -2.477; H -3.710 2.753 -2.512; H -1.758 2.510 -0.996; H -1.524 1.567 -2.448; H -2.188 -0.531 -1.229; H -2.503 0.413 0.229"}}, {"species": "propene", "name": "propene", "formula": "C3H6", "smiles": "C=CC", "spin": "singlet"}], "run_times": ["search over shapes, conformers and spins, with the learned potential OrbMol-v2, 3 runs (9 to 41 atoms): 18 to 552 s each on 4 vCPUs (AMD EPYC).", "PBE0-D3(BJ) relaxations and vibrations, in the DFT code, 2 runs (32 to 41 atoms): 358 to 594 s each on 16 vCPUs (AMD EPYC).", "single points in four functionals, with PBE0's charges and bond orders, in the DFT code, 4 runs (32 to 41 atoms): 283 to 481 s each on 16 vCPUs (AMD EPYC).", "PBE0-D3(BJ) relaxations and vibrations, in the DFT code (9 atoms): 12 s on 4 vCPUs (AMD EPYC).", "single points in four functionals, with PBE0's charges and bond orders, in the DFT code (9 atoms): 27 s on 4 vCPUs (AMD EPYC).", "CCSD(T) in a triple-zeta basis, and MP2 in a quadruple-zeta one, in the DFT code, 4 runs (32 to 41 atoms): 48 to 105 s each on one H200.", "CCSD(T) in a triple-zeta basis, and MP2 in a quadruple-zeta one, in the DFT code (9 atoms): 7 s on 8 vCPUs (AMD EPYC).", "search for the saddle point, with the learned potential OrbMol-v2 (41 atoms): 1,415 s on 4 vCPUs (AMD EPYC).", "PBE0-D3(BJ) saddle search and vibrations, in the DFT code (41 atoms): 942 s on 16 vCPUs (AMD EPYC).", "ωB97M-V saddle search, relaxations and vibrations, in the DFT code (41 atoms): 1,252 s on 32 vCPUs (AMD EPYC)."]}